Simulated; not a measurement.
{"formula": "CaScAgAu", "space_group": "F-43m", "property": "Mössbauer parameters", "of": {"nucleus": "197Au"}, "method": {"name": "r²SCAN", "program": "dft", "known_error": "In our tests on ten salts, and no alloy, its splittings missed the measured ones by 0.4 mm/s on average, and by as much where they were small."}, "notes": ["The parameters are for atoms at rest. They are calculated with harder PAW data than usual. Velocities are for the γ ray of 77.3 keV.", "The line was fitted to shifts from −1.47 to +2.45 mm/s, so one outside that range may be further off.", "The values leave out spin–orbit coupling."], "values": {"sites": {"Au": {"isomer_shift_mm_per_s": null, "quadrupole_splitting_mm_per_s": 0}}}, "structure": {"cell": {"a": 6.998}, "sites": [["Ca", "4a", 0, 0, 0], ["Sc", "4b", 0.5, 0.5, 0.5], ["Ag", "4c", 0.25, 0.25, 0.25], ["Au", "4d", 0.75, 0.75, 0.75]], "relaxed_in": "r²SCAN", "starting_structure": "a calculated one from the Alexandria database"}, "ground_state": {"method": "r²SCAN", "program": "dft", "energy_above_hull_meV_per_atom": 95, "magnetic_order": "none"}, "notes_on_the_results": {"notes": ["At Au the isomer shift comes out as +5.89 mm/s.", "By Löwdin's projections, Au's d orbitals hold 9.64 electrons. These counts move charge from anions to cations, so they compare only between sites with like neighbours, and to about 0.03 electron.", "The isomer shift is against a source in Pt, from the density at the nucleus by a straight line that is fitted to the measured shifts of 12 sites. It misses those by nearly a fifth of their range, so the shift isn't given as a value."]}, "run_times": {"this_property": ["r²SCAN single point with electric field gradients, 2 runs (4 atoms, 800 eV cutoff): 73 s (17×17×17 k-mesh) and 2.2 min (23×23×23 k-mesh) on 4 vCPUs (Intel Xeon).", "r²SCAN single point (4 atoms, 14×14×14 k-mesh): 34 s on 4 vCPUs (Intel Xeon).", "Together these used 16 vCPU-minutes."]}}